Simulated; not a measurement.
{"formula": "CaPd2Al", "space_group": "R-3m", "property": "electric field gradients and quadrupole couplings", "method": {"name": "r²SCAN", "program": "our DFT code", "known_error": "In our tests on 74 crystals, 83 quadrupole couplings of various elements lay typically 10% from the measured ones, and within 25% four times in five, though small ones can be far off."}, "notes": ["The gradients are for atoms at rest. Vzz is the tensor's principal value of largest size. A coupling is the size of eQVzz/h, for the isotope's tabulated quadrupole moment Q (Stone, IAEA, INDC(NDS)-0833, 2021).", "The gradient at Pd is what is left of large parts that cancel. In our repeats of gradients over 0.3 × 10²¹ V/m² that passed our other checks, our DFT code's and VASP's sizes differed by over a quarter at 3 of 36 sites of Pd and 12 of 55 of Pt."], "caution": "Some of these results are doubtful; see the notes after them.", "values": {"sites": {"Ca": {"Vzz_1e21_V_per_m2": -3.24, "asymmetry": 0.0, "isotope": "43Ca", "quadrupole_coupling_size_MHz": 3.2, "highest_NQR_line_MHz": 0.686}, "Pd": {"Vzz_1e21_V_per_m2": 7.27, "asymmetry": 0.0, "isotope": "105Pd", "quadrupole_coupling_size_MHz": 116, "highest_NQR_line_MHz": 34.8}, "Al": {"Vzz_1e21_V_per_m2": 3.71, "asymmetry": 0.0, "Vzz_axis": "along c", "isotope": "27Al", "quadrupole_coupling_size_MHz": 13.1, "highest_NQR_line_MHz": 3.94}}}, "structure": {"cell": {"a": 4.344, "c": 14.629}, "sites": [["Ca", "3a", 0, 0, 0], ["Pd", "6c", 0, 0, 0.2051], ["Al", "3b", 0, 0, 0.5]], "relaxed_in": "r²SCAN", "starting_structure": "a calculated one from the Alexandria database"}, "ground_state": {"method": "r²SCAN", "program": "our DFT code", "energy_above_hull_meV_per_atom": 76, "magnetic_order": "none"}, "notes_on_the_results": {"notes": ["By Löwdin's projections, Al's p orbital along the axis of Vzz holds 0.70 electrons, and the two across it 0.80 each on average. These counts move charge from anions to cations, so they compare only between sites with like neighbours, and to about 0.03 electron. In our tests an imbalance of under 0.2 electron followed the gradient poorly.", "At Ca and Pd, a coarser mesh of k-points may change the gradient by up to a quarter, or by 0.04 × 10²¹ V/m² where it is small."]}, "run_times": {"this_property": ["Our DFT code, r²SCAN single point with electric field gradients (4 atoms, 16,000 k-points): 21 s on 16 vCPUs (Intel Xeon).", "Our DFT code, r²SCAN single point with electric field gradients (4 atoms, 5,400 k-points): 38 s on 4 vCPUs (Intel Xeon).", "Our DFT code, r²SCAN single point (4 atoms, 2,700 k-points): 33 s on 4 vCPUs (Intel Xeon).", "Together these used 10 vCPU-minutes."]}}